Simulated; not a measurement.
{"formula": "HfZrTiNi2Pd2As4", "space_group": "Pm", "property": "band gap", "method": {"name": "HSE06, without phonons or spin–orbit coupling, but for the values that name the coupling", "program": "dft", "known_error": "In our tests HSE06 closed several narrow gaps, of up to 0.3 eV, and an optical one of 0.75 eV. A zero can also be false where the real crystal has a lower symmetry."}, "values": {"band_gap_eV": 0.0, "band_gap_with_spin_orbit_eV": 0.0}, "structure": {"cell": {"a": 6.578, "b": 3.8, "c": 7.32, "beta": 90.67}, "sites": [["Hf", "1a", 0, 0, 0], ["Zr", "1a", 0.4919, 0, 0.8607], ["Ti", "1b", 0.9324, 0.5, 0.3828], ["Ni", "1a", 0.0799, 0, 0.6328], ["Ni", "1b", 0.8419, 0.5, 0.745], ["Pd", "1a", 0.6014, 0, 0.2555], ["Pd", "1b", 0.3027, 0.5, 0.1277], ["As", "1a", 0.2019, 0, 0.3351], ["As", "1a", 0.7195, 0, 0.5722], ["As", "1b", 0.2091, 0.5, 0.7797], ["As", "1b", 0.7174, 0.5, 0.0556]], "relaxed_in": "r²SCAN", "starting_structure": "a calculated one from the Open Quantum Materials Database"}, "ground_state": {"method": "r²SCAN", "program": "dft", "energy_above_hull_meV_per_atom": 25, "band_gap_eV": 0.0, "band_gap_with_spin_orbit_eV": 0.0, "magnetic_order": "none"}, "notes_on_the_results": {"notes": ["The valence and conduction bands overlap, by at least 0.41 eV.", "When HSE06 is made self-consistent with spin–orbit coupling, any gap is still under 0.05 eV."]}, "run_times": {"this_property": ["HSE06 single point with band energies (11 atoms, 105 k-points, bands at 13 k-points): 3.5 min on 16 vCPUs (Intel Xeon).", "HSE06+SOC single point with band energies (11 atoms, 105 k-points, bands at 5 k-points): 12 min on 32 vCPUs (Intel Xeon).", "Together these used 7.3 vCPU-hours."]}}